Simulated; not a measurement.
{"formula": "KLiNpF6", "space_group": "P-31c", "property": "refractive index and optical absorption", "method": {"name": "r²SCAN by independent particles, moved to HSE06's gap, without excitons, local fields, phonons or spin–orbit coupling", "program": "dft", "known_error": "We have no test on magnets, and in our tests on 54 other crystals with direct gaps over 1.2 eV, it missed the refractive index measured below the gap by 3% on average."}, "notes": ["Spin–orbit coupling, which is left out, splits a partly filled f shell, and may change the gap and this spectrum markedly.", "The onsets share the error of HSE06's gap. We have no test on such magnets, and in our tests on four magnetic dioxides of actinides HSE06 missed the measured gap by 0.3 eV on average.", "The remaining notes are on the crystal's structure and ground state.", "A partly filled 5f shell has several states in r²SCAN, and a calculation can end in one that is up to 0.1 eV per atom above the lowest, with another gap and another ranking of the magnetic orders.", "The ground state's moments on neptunium are the spins alone, without the orbital moments that spin–orbit coupling brings. The real moments on neptunium, and their order, may be quite different, or they may vanish.", "r²SCAN puts the filled 5f levels of neptunium too high and the empty ones too low, so the real gap may be much wider than r²SCAN's, as it was by 1.5 to 2 eV in our tests of three dioxides.", "With spin–orbit coupling a gap in r²SCAN is usually too narrow, so it needn't be nearer the real one than the gap without.", "r²SCAN can choose the wrong magnetic order, or give one to a crystal that really has none."], "caution": "Some of these results are doubtful; see the notes after them.", "structure": {"cell": {"a": 5.579, "c": 11.39}, "sites": [["K", "2b", 0, 0, 0], ["Li", "2c", "1/3", "2/3", 0.25], ["Np", "2d", "2/3", "1/3", 0.25], ["F", "12i", 0.0155, 0.3749, 0.1492]], "relaxed_in": "r²SCAN", "starting_structure": "a calculated one from the Alexandria database"}, "values": {"refractive_index_at_long_wavelengths": 1.44, "electronic_permittivity": 2.07, "refractive_index_at_589_nm": 1.45, "refractive_index_at_589_nm_by_polarisation": {"across c": 1.45, "along c": 1.43}, "birefringence_at_long_wavelengths": 0.026, "birefringence_at_589_nm": 0.027, "abbe_number": 77, "onset_of_direct_absorption_at_1_per_μm_eV": 4.38, "onset_above_band_gap_eV": 0.17, "onset_of_direct_absorption_at_10_per_μm_eV": 7.97, "direct_absorption_at_589_nm_per_μm": 0, "efficiency_of_an_ideal_solar_cell_0.5_μm_thick_by_direct_absorption_percent": 0.0}, "ground_state": {"method": "r²SCAN", "program": "dft", "energy_above_hull_meV_per_atom": 86, "magnetic_order": "ferromagnetic", "kind_of_order_is_decided_in_this_method": false}, "notes_on_the_results": {"notes": ["Every transition is moved up by 2.18 eV, which makes the least direct gap 4.22 eV, as in HSE06. That is also its band gap, to within 0.02 eV.", "The transition across r²SCAN's least direct gap, at Γ, is forbidden or nearly so: its Kane energy 2|p|²/m is under 0.01 eV. No transition at that point up to 3.0 eV higher has a mean Kane energy of 1 eV.", "Some polarisation reaches 1 per μm at 4.37 eV, but from 4.44 to 7.58 eV none does, and only at 7.80 eV do they all. By axis, it is first reached at 4.37 eV across c and 7.80 eV along c. In between, the strongest absorption falls back to 0.00 per μm, at 4.92 eV.", "Up to 11 eV, the mean ε₂, smoothed by 0.1 eV, has peaks of 0.76 at 8.1 eV, 1.7 at 8.6 eV, 1.7 at 9.7 eV and 0.94 at 10.8 eV.", "The shift exceeds the gap that it corrects, so the strength of the absorption near the edge is uncertain. Where that absorption is strong, the index is uncertain too, even at long wavelengths. In a magnet one shift for all transitions is crude, and those within an ion's own shell, which colour many such crystals, are missing. With Np, spin–orbit coupling could lower the edge by anything from almost nothing to about 1.2 eV, and no value from this spectrum is corrected for that. If p, d or f levels of Np form a band edge, spin–orbit coupling mixes them, which can brighten a weak or forbidden transition, though not one that parity forbids, and can shrink the spread between polarisations. r²SCAN misplaces the f levels of Np, so the transitions from or to them are unreliable.", "A weaker band lies below the main absorption, and the onset at 1 per μm may be either's.", "The remaining notes are on the crystal's structure and ground state.", "The magnetic order is undecided, since the lowest states are too close to rank with confidence."]}, "run_times": {"this_property": ["HSE06 single point with band energies, 2 runs (18 atoms, 30 k-points, bands at 5 k-points, spin-polarised): 2.7 to 7.3 min each on 16 vCPUs.", "PBEsol+U single point, 2 runs (18 atoms, 12 k-points, spin-polarised): 19 to 27 s each on 4 vCPUs (Intel Xeon).", "PBEsol+U single point (18 atoms, 12 k-points, spin-polarised): 26 s on 16 vCPUs (AMD EPYC).", "PBEsol+U search for the lowest filling of the orbitals (18 atoms, 12 k-points, spin-polarised, light settings): 4.5 min on 4 vCPUs (Intel Xeon).", "r²SCAN single point with independent-particle optics, 2 runs (18 atoms, 120 k-points, spin-polarised): 1.9 min (1 k-point for the optics, 52 empty bands) and 12 min (86 empty bands, k·p interpolation between the k-points) on 16 vCPUs (Intel Xeon).", "Together these used 6.7 vCPU-hours."]}}